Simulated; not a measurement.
{"material": "P3₁21 GeO₂(10-10) on Fm-3m Ir(111)", "what": "A dielectric film's permittivity, and the inverse capacitance of its ideal interface, calculated in r²SCAN+rVV10", "check_against_measurements": "The interface capacitance from this method failed its check against measurements, so it is only an ideal, abrupt interface's and shouldn't be taken for a real device's. On six measured capacitors it did worse than guessing, being about 60 m²/F too low for two of amorphous Al₂O₃, for which sapphire stood in, and from 7 too low to 9 too high for the others. The permittivities were far better than guessing, but also missed the bars that were set beforehand: the static one through a few crystals with soft modes, and the electronic one narrowly.", "cell": {"method": "Both lattices are from r²SCAN+rVV10 in VASP, and the electrode is strained to fit the film. This is the pair's smallest fit, whose faces needn't be those that would grow. The learned potential PET-MAD, with D3's dispersion, relaxed 32 placings and chose the endings and how the two lie. r²SCAN+rVV10 in our DFT code then relaxed the stack to 0.01 eV/Å, within any symmetry that it nearly had, and with the electrode's last 3 Å held where that potential left it. The DFT runs have no spin. It wasn't searched for unstable modes, and nothing tests whether the two would react.", "film": {"bulk_lattice_lengths_A": [4.927, 4.927, 5.651], "atoms": 45, "thickness_between_outer_atoms_A": 19.5, "plane_at_the_interface_before_relaxing": "2 O"}, "electrode": {"bulk_lattice_lengths_A": [3.833, 3.833, 3.833], "atoms": 20, "thickness_between_outer_atoms_A": 8.5, "plane_at_the_interface_before_relaxing": "4 Ir", "strain_in_the_plane": "+5.0% and +4.3%"}, "shortest_distance_across": "1.98 Å, from the electrode's Ir to the film's O"}, "definitions": "The permittivity is along the film's normal. For a film of thickness t, 1/C per area is t/(ε ε₀) plus this one interface's inverse capacitance, and a capacitor's other interface adds its own. t counts from where the film would begin if all its atoms had the density of its middle, and each Å by which that plane is moved into the film adds 11.29/ε m²/F. A negative value only means that the film acts thinner than t. The added oxide thickness is the same quantity in Å of SiO₂. The electrode's imperfect screening is included. A small part of that, the Fermi level's rise within its bands, was worked out from its levels outside the program. Here t counts from 1.24 Å above the electrode's highest atom. Our DFT code's own output counts t from the input's dielectric_boundary, midway between the two sides, and lacks that small part, so it prints another value.", "with_relaxed_ions": {"method": "r²SCAN+rVV10, on 5×5 k-points with 0.15 eV of Gaussian smearing. A charged sheet over the film draws in 3×10¹² electrons per cm², and the values come from a straight line through the potential's change in the film. The ions relax in its field, at 0 K, with the film free along its normal and in shear but clamped in its plane. Constant forces cancel those that the first relaxation left.", "program": "Our DFT code (PAW, 500 eV)", "known_error": "The permittivity was a median of 4% from measurements at room temperature, on 39 crystals, but four of the five measured above 30 came out 18 to 110% too high. The inverse capacitance failed its check, and in trials on about 40 stacks a thicker film, a tighter relaxation or an electrode's finer k-mesh moved it by up to 0.8 m²/F, but for one that then fell into another structure.", "errors_from_the_lines_bend_and_any_leak_alone": {"permittivity": 0.03, "inverse_capacitance_m2_per_F": 0.09}, "static_permittivity": 6.43, "inverse_interface_capacitance_m2_per_F": -2.5, "added_oxide_thickness_A": -0.9}, "with_frozen_ions": {"method": "r²SCAN+rVV10, on 5×5 k-points with 0.15 eV of Gaussian smearing. A charged sheet over the film draws in 3×10¹² electrons per cm², and the values come from a straight line through the potential's change in the film. The ions are frozen.", "program": "Our DFT code (PAW, 500 eV)", "known_error": "The permittivity was 5% too high on average, against 36 measured crystals. This inverse capacitance wasn't compared with measurements. A k-mesh twice as fine moved it by up to 0.3 m²/F on ten electrodes. VASP repeated it within 0.5 on five of the six stacks that had a value in both codes.", "errors_from_the_lines_bend_and_any_leak_alone": {"permittivity": 0.01, "inverse_capacitance_m2_per_F": 0.1}, "electronic_permittivity": 2.99, "inverse_interface_capacitance_m2_per_F": -2.4, "added_oxide_thickness_A": -0.8}, "bulk_crystal": {"method": "The dielectric response of the film's bulk crystal in r²SCAN+rVV10, along the film's normal, at 0 K and in a fixed cell", "program": "our DFT code", "known_error": "Against measurements, the electronic value was 5% too high on average (41 crystals). The static one was a median of 5% off (43), but up to 60% too high where a mode is soft, and over three times too high in rutile.", "pressure_at_this_lattice_GPa": -0.1, "static_permittivity": 6.02, "electronic_permittivity": 2.99}, "structure": {"about": "As relaxed above. The first 45 atoms are the film's.", "cell_in_the_plane_A": [[4.927, 0.0], [0.0, 5.651]], "symbols": "O Ge O O O Ge Ge O O O Ge O O O Ge Ge O O O Ge O O O Ge Ge O O O Ge O O O Ge Ge O O O Ge O O O Ge Ge O O Ir Ir Ir Ir Ir Ir Ir Ir Ir Ir Ir Ir Ir Ir Ir Ir Ir Ir Ir Ir", "positions_A": "3.27 0.38 36.02; 3.95 1.73 35.14; 3.79 3.21 36.04; 0.68 1.29 34.77; 1.52 4.25 34.64; 3.17 4.54 35.10; 0.72 5.50 33.73; 4.01 4.90 33.58; 3.25 2.13 33.59; 1.39 0.36 32.22; 2.46 1.76 32.10; 1.57 3.22 31.74; 3.59 1.32 30.85; 4.26 4.22 30.41; 0.98 3.72 30.18; 3.44 -0.04 29.75; 1.81 5.08 29.46; 1.17 2.31 29.16; 4.06 0.47 28.20; 0.15 1.84 27.83; 4.10 3.25 27.47; 1.18 1.34 26.52; 1.81 4.22 26.15; 3.46 3.73 25.92; 1.00 -0.04 25.47; 4.27 5.12 25.23; 3.65 2.33 24.89; 1.61 0.46 23.92; 2.62 1.85 23.57; 1.63 3.26 23.23; 3.64 1.36 22.25; 4.28 4.24 21.90; 1.00 3.73 21.68; 3.46 -0.03 21.20; 1.82 5.09 20.94; 1.20 2.30 20.69; 4.08 0.47 19.65; 0.24 1.79 19.32; 4.24 3.27 18.97; 1.43 1.17 18.21; 2.02 4.14 17.07; 3.72 3.69 17.36; 1.32 0.19 16.75; 4.51 5.15 16.68; 4.18 2.26 16.50; 3.43 3.69 6.00; 1.79 3.70 8.09; 2.60 5.11 10.25; 3.43 3.69 12.44; 1.81 3.68 14.55; 3.43 0.87 6.00; 1.79 0.87 8.09; 2.61 2.28 10.24; 3.46 0.88 12.43; 1.78 0.85 14.52; 0.96 5.11 6.00; 4.26 5.11 8.09; 0.18 0.87 10.26; 0.97 5.08 12.42; 4.26 5.12 14.53; 0.96 2.28 6.00; 4.26 2.28 8.09; 0.13 3.70 10.25; 0.96 2.32 12.45; 4.24 2.28 14.52"}, "run_times": ["structure search with the learned potential PET-MAD and D3 (65 atoms): 237 s on 16 vCPUs (AMD EPYC).", "r²SCAN+rVV10 relaxation of the stack in our DFT code (65 atoms): 293 s on 16 vCPUs (AMD EPYC).", "r²SCAN+rVV10 gating of the stack with frozen ions in our DFT code (65 atoms): 355 s on 16 vCPUs (Intel Xeon).", "r²SCAN+rVV10 gating of the stack with relaxed ions in our DFT code (65 atoms): 1,205 s on 16 vCPUs (AMD EPYC).", "r²SCAN+rVV10 dielectric response of the bulk crystal in our DFT code (9 atoms): 50 s on 16 vCPUs (AMD EPYC)."]}